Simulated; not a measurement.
{"formula": "La2Rh2Ag", "space_group": "Immm", "property": "relaxed structure and formation energy", "method": {"name": "r²SCAN", "program": "dft", "known_error": "On alloys and other crystals with few anions or none in our tests, it missed measured formation enthalpies by 0.05 eV per atom and volumes by 1.5% on average. Its competing phases and elements may have used any of our builds. Put on one zero, their energies agreed within 0.13 meV per atom in nine of ten, but about one magnetic run in fifty ended in another state."}, "notes": ["A learned potential took the relaxation's first steps, and DFT finished it. No distortion of lower symmetry was looked for, except any that an order of spins or orbitals brings, so the crystal may be unstable against one.", "The hull is built from a list of measured and predicted phases of these elements, in the same method. Most of those were relaxed by a learned potential and then loosely by DFT, which in a few left the potential's cell as it was.", "In our tests the cohesive energies of 22 transition metals missed by 0.4 eV per atom on average, and a compound carries its elements' errors in proportion.", "The states at the Fermi level are averaged over about 0.1 eV.", "The formation energy is relative to double hcp La, fcc Rh and fcc Ag.", "Our list of phases has no other structure of this formula, so none was compared."], "values": {"formation_energy_eV_per_atom": -0.616, "energy_above_hull_meV_per_atom": 40, "cohesive_energy_eV_per_atom": 4.94, "band_gap_eV": 0.0, "states_at_fermi_level_per_eV_per_atom": 0.63, "unenhanced_sommerfeld_coefficient_mJ_per_K2_per_mol_of_atoms": 1.48, "density_g_per_cm3": 8.75, "volume_Å3_per_atom": 22.45, "magnetic_order": "none", "dimensions_of_bonding": 3, "is_polar": false, "nearest_neighbours_Å": {"Rh–Ag": 2.79, "La–Rh": 2.88}, "neighbours": {"La": "6 Rh (2 at 2.88 and 4 at 3.18 Å), 4 Ag (2 at 3.34 and 2 at 3.42 Å) and 5 La (1 at 3.39 and 4 at 3.82 Å)", "Rh": "2 Ag at 2.79 Å, 2 Rh at 2.79 and 3.14 Å and 6 La (2 at 2.88 and 4 at 3.18 Å)", "Ag": "4 Rh at 2.79 Å and 8 La (4 at 3.34 and 4 at 3.42 Å)"}, "lowest_mixture_of_other_formulas": [{"formula": "LaRh", "space_group": "P6_3/mmc", "share_of_atoms": 0.58, "formation_energy_eV_per_atom": -0.812, "structure_is_from": "Alexandria"}, {"formula": "La14Ag51", "space_group": "P-6", "share_of_atoms": 0.255, "formation_energy_eV_per_atom": -0.253, "structure_is_from": "the Materials Project"}, {"formula": "LaRh2", "space_group": "Fd-3m", "share_of_atoms": 0.165, "formation_energy_eV_per_atom": -0.731, "structure_is_from": "the Materials Project"}], "energy_above_that_mixture_meV_per_atom": 40}, "structure": {"cell": {"a": 4.601, "b": 5.934, "c": 8.223}, "sites": [["La", "4i", 0, 0, 0.2938], ["Rh", "4g", 0, 0.2647, 0], ["Ag", "2b", 0, 0.5, 0.5]], "relaxed_in": "r²SCAN", "before_relaxation": {"source": "a calculated one from the Alexandria database", "space_group": "Immm", "cell": {"a": 4.587, "b": 6.006, "c": 8.296}, "sites": [["La", "4i", 0, 0, 0.293], ["Rh", "4g", 0, 0.2703, 0], ["Ag", "2b", 0, 0.5, 0.5]]}}, "notes_on_the_results": {"notes": ["No lower state came from starting with parallel or opposed spins."]}, "run_times": {"relaxation_and_ground_state": ["The learned potential PET-MAD, first guess at the structure, which DFT may not use (5 atoms): 14 s on 4 vCPUs (AMD EPYC).", "r²SCAN single point, 10 runs: from 8 s (5 atoms, 288 k-points, light settings) to 23 s (10 atoms, 144 k-points, spin-polarised, light settings) on 4 vCPUs, summing to 2.4 min.", "r²SCAN single point, 2 runs (10 atoms, spin-polarised, light settings): 6 s (180 k-points) and 7 s (144 k-points) on 16 vCPUs (AMD EPYC).", "r²SCAN relaxation (5 atoms, 384 k-points, 7 steps): 19 s on 4 vCPUs (AMD EPYC).", "r²SCAN relaxation (5 atoms, 756 k-points, 4 steps): 6 s on 16 vCPUs (AMD EPYC).", "r²SCAN single point with band energies (5 atoms, 576 k-points, bands at 322 k-points): 6 s on 16 vCPUs (AMD EPYC).", "Together these used 19 vCPU-minutes."]}}